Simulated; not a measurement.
{"formula": "SrMg2Sn2O7", "space_group": "I4/mmm", "property": "band gap under pressure", "method": {"name": "r²SCAN, from cells of slightly less and more volume with the shape and atoms relaxed, at 0 K", "program": "dft", "known_error": "In our tests of r²SCAN on nine mostly stiff crystals without moments, the gap's dE/d ln V was on average 1.0 eV from the measured one and its dE/dP 7 meV per GPa, though a soft crystal's error per GPa can be many times that."}, "notes": ["The slopes leave out spin–orbit coupling, which can change them.", "The remaining notes are on the crystal's structure and ground state.", "The gap of an oxide of Zn, Cd, In or tetravalent Sn in r²SCAN is often half the real one."], "values": {"gap_slope_with_pressure_meV_per_GPa": 65.0, "gap_slope_with_log_volume_eV": -10.1, "least_direct_gap_slope_with_log_volume_eV": -10.7, "hydrostatic_bulk_modulus_GPa": 156}, "structure": {"cell": {"a": 4.111, "c": 17.106}, "sites": [["Sr", "2a", 0, 0, 0], ["Mg", "4d", 0, 0.5, 0.25], ["Sn", "4e", 0, 0, 0.3837], ["O", "2b", 0, 0, 0.5], ["O", "4e", 0, 0, 0.2637], ["O", "8g", 0, 0.5, 0.1201]], "relaxed_in": "r²SCAN", "starting_structure": "a calculated one from the Alexandria database"}, "ground_state": {"method": "r²SCAN", "program": "dft", "energy_above_hull_meV_per_atom": 68, "band_gap_eV": 2.39, "band_gap_with_spin_orbit_eV": 2.4, "magnetic_order": "none"}, "notes_on_the_results": {"notes": ["With 2% less and more volume (steps of 0.02 in ln V), and the shape and atoms relaxed, the pressure changes by +3.24 and −2.99 GPa, which is a bulk modulus of 156 GPa. Each 1% of volume changes a by 0.29% and c by 0.42%.", "The r²SCAN gap changes by +204 meV when squeezed and by −200 meV when stretched, so dE/d ln V is −10.12 eV and dE/dP is 65.0 meV per GPa.", "The least direct gap changes by +215 meV when squeezed and by −212 meV when stretched, so its dE/d ln V is −10.68 eV and its dE/dP is 68.6 meV per GPa."]}, "run_times": {"this_property": ["r²SCAN relaxation in a fixed cell, 5 runs (12 atoms, 243 k-points): from 5 s (3 steps) to 10 s (4 steps) on 16 vCPUs, summing to 35 s.", "r²SCAN single point with band energies, 3 runs (12 atoms, 64 k-points, bands at 40 k-points): 5 s each on 4 vCPUs (AMD EPYC), summing to 15 s.", "Together these used 10 vCPU-minutes."]}}